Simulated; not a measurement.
{"formula": "CaMg2Au4Al", "space_group": "R-3m", "property": "orbital make-up of the electronic states", "method": {"name": "r²SCAN, with Löwdin's projections of the states", "program": "our DFT code", "known_error": "In our tests on 61 crystals, our DFT code and VASP agreed within 0.05 eV on a centre and 1 point on a share nine times in ten, but another choice of orbitals often changes a share by 10 to 60% of itself, and typically moves a centre by 0.1 eV, or by 0.3 for an early metal's d and 0.7 for a metal's p."}, "notes": ["Our DFT code projects the states on free atoms' orbitals, made orthogonal by Löwdin's method, and our own script averages over energy, so counts and shares are approximate.", "A shell's centre is the mean energy of the middle 80% of its filled states, over all its element's atoms, and its marks are the means around their 10% and 90% points. Its count includes its share of the bonds, so a formally empty shell has one too.", "Energies are from the Fermi level, and states are counted down to −12 eV, or −17 for Al 3p. A shell may have gaps between its marks, so its centre is a mean and needn't be a level. Weight in a distant band can pull a mark far out, and the centre too.", "Densities of states are of both spins, and are converged to about 5%, except beside narrow peaks and in dips. Those at the Fermi level are averaged over about 0.1 eV, so beside a steep edge they take in its tail.", "The empty d shell of Ca is projected on for the shares, and not for the counts.", "The d shell of Ca is wide enough to take in part of the neighbours' states, so its weight at the Fermi level can be too high.", "These states are calculated without spin–orbit coupling, which would split Au 5d."], "caution": "Some of these results are doubtful; see the notes after them.", "values": {"filled_shells": {"Au 5d": {"electrons_per_atom": 9.8, "centre_eV": -5.18, "lower_mark_eV": -6.3, "upper_mark_eV": -4.0}, "Al 3p": {"electrons_per_atom": 2.9, "centre_eV": -4.29, "lower_mark_eV": -7.5, "upper_mark_eV": -0.6}}, "states_at_the_fermi_level_per_eV_per_atom": 0.34, "mean_states_per_eV_per_atom_in_ranges_from_the_fermi_level": {"−1.5 to 0 eV": 0.29, "−0.3 to 0 eV": 0.32, "0 to 0.3 eV": 0.32, "0 to 1.5 eV": 0.35}, "shares_at_the_fermi_level_percent": {"Ca 3d": 19, "Al 3p": 18, "Au 5d": 10, "the rest": 54}, "states_at_the_fermi_level_per_eV_per_atom_of_its_element": {"Ca 3d": 0.5, "Au 5d": 0.064, "Al 3p": 0.48}}, "structure": {"cell": {"a": 4.56, "c": 25.584}, "sites": [["Ca", "3a", 0, 0, 0], ["Mg", "6c", 0, 0, 0.2428], ["Au", "6c", 0, 0, 0.1327], ["Au", "6c", 0, 0, 0.3976], ["Al", "3b", 0, 0, 0.5]], "relaxed_in": "r²SCAN", "starting_structure": "a calculated one from the Alexandria database"}, "ground_state": {"method": "r²SCAN", "program": "our DFT code", "energy_above_hull_meV_per_atom": 79, "magnetic_order": "none"}, "notes_on_the_results": {"notes": ["Within 1.5 eV of the Fermi level the density of states, per eV and atom and averaged over about 0.1 eV, is highest (0.45) at +1.45 eV. Within 1.5 eV of the Fermi level it is lowest (0.25) at −0.85 eV.", "The rest of the states lies in shells that aren't named, such as most elements' outer s, or in no orbital, as between the atoms. At the Fermi level it is so large that the named shells are a poor description. Most metals' empty p shells aren't projected on, so their neighbours' counts and shares take in part of that weight."]}, "run_times": {"this_property": ["Our DFT code, r²SCAN single point with density of states, 2 runs (8 atoms, 9×9×9 k-mesh, 17×17×17 k-mesh for the density of states): 27 to 41 s each on 16 vCPUs (Intel Xeon).", "Of these, the runs added for the analysis of the shells (methods run: r²SCAN) used 7.2 vCPU-minutes.", "Of these, the runs added for the analysis of the Fermi level (methods run: r²SCAN) used 11 vCPU-minutes.", "A calculation may also rest on runs that weren't added for it."]}}